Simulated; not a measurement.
{"formula": "K2UI2Br4", "space_group": "C2/m", "property": "refractive index and optical absorption", "method": {"name": "r²SCAN+U by independent particles, moved to HSE06's gap, without excitons, local fields, phonons or spin–orbit coupling", "program": "dft", "known_error": "We have no test on magnets, and in our tests on 54 other crystals with direct gaps over 1.2 eV, it missed the refractive index measured below the gap by 3% on average."}, "notes": ["Spin–orbit coupling, which is left out, splits a partly filled f shell, and may change the gap and this spectrum markedly.", "The onsets share the error of HSE06's gap. We have no test on such magnets, and in our tests on four magnetic dioxides of actinides HSE06 missed the measured gap by 0.3 eV on average.", "The remaining notes are on the crystal's structure and ground state.", "The ground state's moments on uranium are the spins alone, without the orbital moments that spin–orbit coupling brings. The real moments on uranium, and their order, may be quite different, or they may vanish.", "In our tests on UO₂, CeO₂ and CeF₃, the gap in r²SCAN+U was about 1 to 3 eV too narrow (against the measured gaps in Chen and Kaltsoyannis, J. Phys. Chem. C 126, 11426, 2022; Lukens et al., Chemical Science, 2023; and Itoh et al., Journal of Luminescence, 2009).", "r²SCAN+U can choose the wrong magnetic order, or give one to a crystal that really has none."], "caution": "Some of these results are doubtful; see the notes after them.", "structure": {"cell": {"a": 13.919, "b": 7.798, "c": 8.028, "beta": 123.79}, "sites": [["K", "4i", 0.2484, 0, 0.792], ["U", "2a", 0, 0, 0], ["I", "4i", 0.2513, 0, 0.3528], ["Br", "8j", 0.0545, 0.2496, 0.8176]], "relaxed_in": "r²SCAN+U (U = 1 eV on uranium)", "starting_structure": "a calculated one from the Alexandria database"}, "values": {"refractive_index_at_long_wavelengths": 1.81, "electronic_permittivity": 3.27, "refractive_index_at_589_nm": 1.86, "refractive_index_at_589_nm_by_polarisation": {"along b": 1.84, "at 10° from c": 1.85, "at 44° from a": 1.9}, "birefringence_at_long_wavelengths": 0.049, "birefringence_at_589_nm": 0.064, "abbe_number": 18, "onset_of_direct_absorption_at_1_per_μm_eV": 2.9, "onset_above_band_gap_eV": 0.07, "onset_of_direct_absorption_at_10_per_μm_eV": 4.58, "direct_absorption_at_589_nm_per_μm": 0, "efficiency_of_an_ideal_solar_cell_0.5_μm_thick_by_direct_absorption_percent": 3.1}, "ground_state": {"method": "r²SCAN+U", "program": "dft", "energy_above_hull_meV_per_atom": 15, "magnetic_order": "antiferromagnetic"}, "notes_on_the_results": {"notes": ["Every transition is moved up by 1.13 eV, which makes the least direct gap 2.84 eV, as in HSE06. That is also its band gap, to within 0.02 eV.", "The transition across r²SCAN+U's least direct gap is forbidden or nearly so: its Kane energy 2|p|²/m is under 0.01 eV. The first transition at that point whose mean Kane energy is 1 eV or more lies 2.40 eV higher.", "Some polarisation reaches 1 per μm at 2.87 eV, but from 3.03 to 3.30 eV none does, and only at 3.34 eV do they all. The first polarisation lies at 37° from a and the last at 22° from a, 56° apart. In between, the strongest absorption falls back to 0.00 per μm, at 3.20 eV.", "Up to 10 eV, the mean ε₂, smoothed by 0.1 eV, has 5 peaks, of which the lowest in energy and the most prominent are 0.57 at 3.5 eV, 2.1 at 5.2 eV, 2.7 at 6.1 eV and 3.1 at 7.2 eV.", "Sunlight (AM1.5G) offers 2.9 mA/cm² above the band gap of 2.82 eV, of which a film 500 nm thick on a mirror, with no reflection at its front, absorbs 1.3. With only the radiative loss of a perfect absorber with that gap, a film's efficiency would be 3.1%.", "In a magnet one shift for all transitions is crude, and those within an ion's own shell, which colour many such crystals, are missing. Its magnetic order, with its orbitals, has less symmetry than the given structure, and so adds to any difference between polarisations. Domains, or warmth, would average that part out. With uranium, spin–orbit coupling could lower the edge by anything from almost nothing to about 1.2 eV, and no value from this spectrum is corrected for that. If p, d or f levels of uranium and I form a band edge, spin–orbit coupling mixes them, which can brighten a weak or forbidden transition, though not one that parity forbids, and can shrink the spread between polarisations. r²SCAN+U misplaces the f levels of uranium, so the transitions from or to them are unreliable.", "A weaker band lies below the main absorption, and the onset at 1 per μm may be either's.", "The remaining notes are on the crystal's structure and ground state.", "An order of the f orbitals strains the crystal by up to 0.4% and shifts atoms by up to 0.02 Å, which is averaged out in the structure that is given."]}, "run_times": {"this_property": ["HSE06 single point with band energies, 2 runs (18 atoms, 12 k-points, bands at 6 k-points, spin-polarised): 24 to 49 min each on 32 vCPUs (Intel Xeon).", "PBEsol+U single point, 2 runs (18 atoms, 4 k-points, spin-polarised): 22 s to 3.8 min each on 4 vCPUs (Intel Xeon).", "PBEsol+U search for the lowest filling of the orbitals (18 atoms, 4 k-points, spin-polarised, light settings): 3.5 min on 4 vCPUs (Intel Xeon).", "r²SCAN+U single point with independent-particle optics, 2 runs (18 atoms, 64 k-points, spin-polarised): 88 s (1 k-point for the optics, 63 empty bands) and 43 min (145 empty bands, k·p interpolation between the k-points) on 16 vCPUs.", "Together these used 51 vCPU-hours."]}}